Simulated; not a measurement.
{"formula": "GdMnB4", "space_group": "Pbam", "property": "relaxed structure and formation energy", "method": {"name": "r²SCAN", "program": "dft", "known_error": "On magnetic metals in our tests, it missed measured formation enthalpies by 0.08 eV per atom and volumes by 2% on average. Its competing phases and elements may have used one too. Put on one zero, their energies agreed within 0.13 meV per atom in nine of ten, but about one magnetic run in fifty ended in another state."}, "notes": ["A learned potential took the relaxation's first steps, and DFT finished it. No distortion of lower symmetry was looked for, except any that an order of spins or orbitals brings, so the crystal may be unstable against one.", "The hull is built from a list of measured and predicted phases of these elements, in the same method. Most of those were relaxed by a learned potential and then loosely by DFT, which in a few left the potential's cell as it was.", "In our tests the cohesive energies of 22 transition metals missed by 0.4 eV per atom on average, and a compound carries its elements' errors in proportion.", "The states at the Fermi level are averaged over about 0.1 eV.", "A label such as B1 counts that element's sites, in the structure's order.", "r²SCAN can give a metal moments that are too large, or that the real one lacks, and can choose the wrong order."], "caution": "Some of these results are doubtful; see the notes after them.", "structure": {"cell": {"a": 5.973, "b": 11.568, "c": 3.422}, "sites": [["Gd", "4g", 0.1261, 0.1506, 0], ["Mn", "4g", 0.1313, 0.4139, 0], ["B", "4h", 0.0227, 0.6899, 0.5], ["B", "4h", 0.1121, 0.5462, 0.5], ["B", "4h", 0.1397, 0.9674, 0.5], ["B", "4h", 0.2181, 0.8157, 0.5]], "relaxed_in": "r²SCAN", "before_relaxation": {"source": "a measured one from the Crystallography Open Database", "space_group": "Pbam", "cell": {"a": 5.944, "b": 11.51, "c": 3.464}, "sites": [["Gd", "4g", 0.125, 0.15, 0], ["Mn", "4g", 0.125, 0.419, 0], ["B", "4h", 0.015, 0.68, 0.5], ["B", "4h", 0.115, 0.55, 0.5], ["B", "4h", 0.16, 0.965, 0.5], ["B", "4h", 0.22, 0.815, 0.5]]}}, "values": {"formation_energy_eV_per_atom": -0.614, "energy_above_hull_meV_per_atom": 0, "cohesive_energy_eV_per_atom": 5.95, "band_gap_eV": 0.0, "states_at_fermi_level_per_eV_per_atom": 0.21, "unenhanced_sommerfeld_coefficient_mJ_per_K2_per_mol_of_atoms": 0.49, "density_g_per_cm3": 7.18, "volume_Å3_per_atom": 9.85, "magnetic_order": "ferrimagnetic", "kind_of_order_is_decided_in_this_method": false, "net_moment_μB_per_formula_unit": 5.09, "dimensions_of_bonding": 3, "is_polar": false, "nearest_neighbours_Å": {"B–B": 1.71, "Mn–B": 2.24, "Gd–B": 2.61}, "neighbours": {"Gd": "14 B at 2.61 to 2.74 Å, 4 Mn (2 at 3.05, 1 at 3.10 and 1 at 3.11 Å) and 5 Gd (2 at 3.42, 2 at 3.77 and 1 at 3.80 Å)", "Mn": "10 B at 2.24 to 2.30 Å, 1 Mn at 2.53 Å and 4 Gd (2 at 3.05, 1 at 3.10 and 1 at 3.11 Å)", "B1": "3 B (1 at 1.75, 1 at 1.82 and 1 at 1.87 Å), 2 Mn at 2.28 Å and 4 Gd (2 at 2.67 and 2 at 2.74 Å)", "B2": "3 B (1 at 1.71, 1 at 1.74 and 1 at 1.75 Å), 4 Mn (2 at 2.29 and 2 at 2.30 Å) and 2 Gd at 2.61 Å", "B3": "3 B (1 at 1.74, 1 at 1.82 and 1 at 1.83 Å), 2 Mn at 2.28 Å and 4 Gd (2 at 2.70 and 2 at 2.72 Å)", "B4": "3 B (2 at 1.82 and 1 at 1.87 Å), 2 Mn at 2.24 Å and 4 Gd (2 at 2.70 and 2 at 2.73 Å)"}, "lowest_mixture_of_other_formulas": [{"formula": "Gd2B5", "space_group": "P2_1/c", "share_of_atoms": 0.389, "formation_energy_eV_per_atom": -0.624, "structure_is_from": "the Materials Project"}, {"formula": "MnB", "space_group": "Pnma", "share_of_atoms": 0.333, "formation_energy_eV_per_atom": -0.468, "structure_is_from": "the Materials Project"}, {"formula": "GdB4", "space_group": "P4/mbm", "share_of_atoms": 0.278, "formation_energy_eV_per_atom": -0.646, "structure_is_from": "the Materials Project"}], "energy_above_that_mixture_meV_per_atom": -36}, "measured": ["Measured at an unlisted temperature: a = 5.944 Å, b = 11.510 Å and c = 3.464 Å (Dopovidi Akademii Nauk Ukrains'koi RSR, Seriya A: Fiziko-Tekhnichni ta Matematichni Nauki, page 756, 1970; COD 1511743). The relaxed volume is 0.2% smaller. In the measured cell, the relaxed fractional coordinates put every atom within 0.13 Å of its measured place. One Mn atom's nearest Mn in the measured crystal lies at 2.38 Å, and in the relaxed one those two lie 2.54 Å apart. Either the calculation or the measurement may be at fault, since published coordinates are often much less sure than the cell.", "Measured: volume 9.87 Å³/atom (diffraction)."], "notes_on_the_results": {"notes": ["The formation energy is relative to ferromagnetic hcp Gd, antiferromagnetic δ-Mn (lower in r²SCAN than its usual form) and α-rhombohedral B.", "Another structure of this formula, one built by analogy in space group I4/mmm, lies 75 meV per atom above the crystal.", "The relaxed crystal is itself among the listed phases, one from the Materials Project, and the Materials Project or the COD lists a sample in its space group.", "The magnetic order is undecided, since the lowest states are too close to rank with confidence."]}, "run_times": {"relaxation_and_ground_state": ["The learned potential PET-OMat, first guess at the structure, which DFT may not use (24 atoms): 9 s on 4 vCPUs (Intel Xeon).", "r²SCAN single point (24 atoms, 48 k-points, spin-polarised): 46 s on 4 vCPUs (AMD EPYC).", "r²SCAN single point, 59 runs (spin-polarised): from 14 s to 53 s (both of those: 24 atoms, 210 k-points, light settings) on 16 vCPUs (AMD EPYC), summing to 30 min.", "r²SCAN relaxation, 4 runs (spin-polarised): from 29 s (24 atoms, 180 k-points, 6 steps) to 53 s (48 atoms, 90 k-points, 5 steps) on 16 vCPUs (AMD EPYC), summing to 2.4 min.", "r²SCAN single point, 3 runs (24 atoms, 210 k-points, spin-polarised, light settings): 49 to 62 s each on 16 vCPUs (AMD EPYC), summing to 2.8 min.", "r²SCAN single point with band energies (24 atoms, 360 k-points, bands at 179 k-points, spin-polarised): 50 s on 16 vCPUs (AMD EPYC).", "Together these used 9.7 vCPU-hours."]}}